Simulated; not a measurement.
{"formula": "LaPtAg", "space_group": "Pmma", "property": "Bader charges", "method": {"name": "r²SCAN, with Bader's analysis of the density", "program": "our DFT code", "known_error": "In our tests on over 100 crystals, our DFT code's and VASP's mean charges of an element differed by 0.01 e in the median, and by about 0.3 e at most, in perchlorates, where our DFT code's match a calculation with all the electrons."}, "notes": ["A Bader charge is not an oxidation state: in a salt it's usually smaller, and in an alloy it also counts how the atoms share the space.", "Our own script averages the atoms' charges, and gives any maximum of the density on a bond between two like atoms of a non-metal or metalloid to those atoms.", "Electrons between the atoms, as in an electride, count as an atom's unless the density has a maximum there.", "The values leave out spin–orbit coupling."], "caution": "The crystal's structure or ground state is in some doubt; see the notes after the results.", "values": {"mean_charges_e": {"La": 1.62, "Pt": -1.16, "Ag": -0.46}, "mean_basin_volumes_Å3": {"La": 21.8, "Pt": 24.7, "Ag": 25.6}}, "structure": {"cell": {"a": 4.454, "b": 3.769, "c": 8.595}, "sites": [["La", "2e", 0.25, 0, 0.2088], ["Pt", "2f", 0.25, 0.5, 0.9016], ["Ag", "2f", 0.25, 0.5, 0.5859]], "relaxed_in": "r²SCAN", "starting_structure": "a calculated one from the Alexandria database"}, "ground_state": {"method": "r²SCAN", "program": "our DFT code", "energy_above_hull_meV_per_atom": 67, "magnetic_order": "none"}, "notes_on_the_results": {"notes": ["The remaining notes are on the crystal's structure and ground state.", "The crystal lies 67 meV per atom above another structure of this formula, one built by analogy with a form of LaPtGa, in space group Pnma."]}, "run_times": {"this_property": ["Our DFT code, r²SCAN single point with Bader charges (6 atoms, 576 k-points): 66 s on 4 vCPUs (Intel Xeon)."]}}